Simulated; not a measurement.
{"formula": "RbPuRuO6", "space_group": "Imma", "property": "a calculation that gave no result", "of": {"calculation": "an absorption spectrum", "settings": {"gap": "HSE06", "wavelength": 589, "thickness": 500}}, "method": {"name": "an absorption spectrum, for the crystal as relaxed in r²SCAN", "program": "dft"}, "notes": ["The remaining notes are on the crystal's structure and ground state.", "A partly filled 5f shell has several states in r²SCAN, and a calculation can end in one that is up to 0.1 eV per atom above the lowest, with another gap and another ranking of the magnetic orders.", "The magnetic orders were compared without spin–orbit coupling, which is strong on Ru, and can change which is lowest.", "r²SCAN can choose the wrong magnetic order, or give one to a crystal that really has none."], "caution": "The crystal's structure or ground state is in some doubt; see the notes after the results.", "structure": {"cell": {"a": 7.194, "b": 7.687, "c": 10.463}, "sites": [["Rb", "4e", 0, 0.25, 0.608], ["Pu", "4a", 0, 0, 0], ["Ru", "4c", 0.25, 0.25, 0.25], ["O", "4e", 0, 0.25, 0.2976], ["O", "4e", 0, 0.25, 0.9197], ["O", "16j", 0.2053, 0.069, 0.1237]], "relaxed_in": "r²SCAN", "starting_structure": "a calculated one from the Alexandria database"}, "ground_state": {"method": "r²SCAN", "program": "dft", "energy_above_hull_meV_per_atom": 63, "magnetic_order": "ferrimagnetic"}, "notes_on_the_results": {"notes": ["The electrons settled in another state when the spectrum was calculated.", "The remaining notes are on the crystal's structure and ground state.", "The ground state's moments on plutonium are the spins alone, without the orbital moments that spin–orbit coupling brings. The real moments on plutonium, and their order, may be quite different, or they may vanish.", "In its magnetic order, a distortion shifts atoms by up to 0.03 Å, which is averaged out in the structure that is given.", "Without a U, the gap in r²SCAN of a compound with moments on an open d shell can be several times too narrow."]}, "run_times": {"this_calculation": ["r²SCAN single point with independent-particle optics (18 atoms, 7×7×7 k-mesh, 1 k-point for the optics, 56 empty bands, spin-polarised): 5.3 min on 16 vCPUs (Intel Xeon)."]}}